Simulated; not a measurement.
{"property": "core-level binding energies and their shifts (XPS)", "surface": "hydroxylated wurtzite ZnO(0001), with 5.6 bridging OH per nm²", "species": "HNMe2 (dimethylamine), adsorbed whole. Its N is bonded to 1 Zn of the surface. It donates 1 hydrogen bond. Within the slab 1 Zn–O bond opened.", "structure_from": "r²SCAN+rVV10 in our DFT code relaxed it, after a search with a learned potential. It's the lowest structure found in which the adsorbate stays whole, and its reactions, which may lead lower, weren't searched for. In that functional it lies at -1.13 eV from the clean slab and the free adsorbate.", "series": ["Core levels after adsorption of HNMe2 on hydroxylated (0001) faces of semiconductors, changing the compound", "Core levels after adsorption of HNMe2 on hydroxylated crystalline oxides, changing the oxide"], "slab": "The slab was cut from the bulk crystal, with 4 bilayers, of which the lowest 2 are held. It has one OH for every two top Zn, at places that were sought with the learned potential PET-MAD and ranked in r²SCAN+rVV10. Its back has H on half of the O, which fills its bands. Here its cell has 19 H, 54 O, 48 Zn, 2 C and N in all, on 1.08 nm², which makes 0.92 of the added species per nm². The slab is undoped, so the field of the crystal's spontaneous polarisation isn't screened by carriers.", "definition": "A binding energy is the energy that takes one electron out of that atom's core shell, with the other electrons relaxed and the nuclei held, as in the main line of an X-ray photoelectron spectrum (XPS). It counts from the clean face's vacuum level, with the substrate's own lines held where they are on the clean face, as spectra are aligned in practice. A measured spectrum counts from the sample's Fermi level, and so lies several eV lower, so it's the distances between the lines here, the substrate's included, that compare with one. A shift is this line less the other, so that a positive one is a higher binding energy. Its initial-state part is the change in the depth of the shell's Kohn–Sham level without a hole, and its final-state part is the rest, which is negative where the hole is better screened. Satellites, multiplets and vibrations are left out.", "method": "Plane-wave PAW DFT in VASP 6.6.1, in r²SCAN, HSE06 and PBEsol, all on that one structure, with a cutoff of 450 eV, real-space projectors, Gaussian smearing of 0.05 eV, the Γ point, and the Coulomb kernel cut off across the vacuum. The PAW files are H, O, Zn, C and N_GW. Each energy is the difference of two self-consistent total energies, with and without the hole (ΔSCF). The hole is spherical and has no spin, and the rest of the core is frozen. The runs have no spin. The electron leaves the slab. Our own classical correction turns the thin slab, with a hole in every cell, into a thick solid with one hole. It treats the hole as a charge in a layered dielectric (after Komsa and Pasquarello, Phys. Rev. Lett. 110, 095505, 2013), whose permittivity is the slab's own answer to a field in r²SCAN. With a hole the bands' fillings are held, with few or no empty bands, so VASP's warnings of too few bands and of their order are expected. The energy is minimised until a step gains under 3 meV, or for at most 16 steps (twice, if those still gain over 30), in PBEsol from the ground state's orbitals, and then in each other functional from the last one's. That aims at the state which grows out of the ground state, though where the hole pulls an empty level down, electrons can drift into it. Charges are Bader's, from critic2, and count the hole's own. They're only a rough guide to a shift, since a hole makes its atom's basin swell, and the border between two atoms of one element moves easily. So a species' gain of Bader electrons overstates what the hole draws from the slab, most of all where its atom is bonded to the surface. A bond here is a distance within about 0.4 Å of the sum of two covalent radii.", "scale": "The calculation gives only differences, so each functional is made to match one measured line of each element, which no shift depends on: N 1s at 405.52 eV in NH3 gas (as given by Jana and Herbert, 2023); C 1s at 290.84 eV in CH4 gas (as given by Wang and Chong, 2025); Zn 2p3/2 at 1021.8 eV from the Fermi level in zinc (as given by the X-Ray Data Booklet), with HSE06 made to match r²SCAN on ZnMe2 gas instead; O 1s at 539.9 eV in H2O gas (as given by Ozaki et al., 2016). ", "known_errors": "Our lab check was on OH, water and small molecules on oxides, half of them on TiO₂. r²SCAN missed 14 measured shifts between two lines of one element in one sample by 0.30 eV on average, or 11% of their mean size (HSE06 by 0.31 eV and PBEsol by 0.29 eV), and by 1.1 at most, and had the right sign in 14 of the 14 of 0.2 eV or more. It missed 4 distances between lines of unlike elements by 0.34 eV on average, or 0.16% (HSE06 by 0.26 eV and PBEsol by 0.53 eV), and by 0.5 at most. That met our own marks. The scale of Zn is set in a metallic crystal, and carries over to other materials less well. On such scales r²SCAN's binding energies of gases were off from measurements by -0.1 to +0.1 eV for Sn, -1.2 to -0.3 eV for Ti, -1.1 to -0.3 eV for Cr, +0.3 to +0.4 eV for Fe and +0.2 to +0.9 eV for Co (at most 0.3%), and no other element was tested. A distance between such a line and another element's has that error too, and shifts between like compounds should be surer. On the molecules by which we chose the PAW files, r²SCAN's shifts differed on average from those of all-electron PySCF, whose whole core relaxes, by 0.04 eV for N (1%; 8 molecules; 0.02 eV in the final-state part alone), 0.05 eV for C (1%; 10 molecules; 0.03 eV in the final-state part alone), 0.14 eV for Zn (6%; 3 molecules; 0.29 eV in the final-state part alone) and 0.03 eV for O (2%; 8 molecules; 0.05 eV in the final-state part alone). In tests on a few insulators and semiconductors, a line moved by 0.03 eV on average and 0.16 at most with the holes twice as far apart, at the same coverage (21 holes, in PBEsol); by 0.03 eV on average and 0.10 at most with a thicker slab (9 holes, in PBEsol); by 0.01 eV on average and 0.08 at most with a finer k-mesh (15 holes, in PBEsol); by 0.03 eV on average and 0.13 at most with a cutoff of 600 eV and exact projectors (9 holes, in r²SCAN). Between our thin slabs of one compound, the distance of the substrate's own lines from each other varies by up to about 0.4 eV (0.7 in SrTiO₃). No shift of a surface species from a free molecule was checked against measurements, and such a one also has the error of the face's vacuum level. The lines are for this coverage, and include the field of the species in the other cells. In three PBEsol tests outside metals, a quarter of the coverage moved a line by 0.14 to 0.37 eV, or 14 to 27% of the species' change to the vacuum level. A line also depends on its structure: bonds 0.02 Å shorter moved one molecule's Hf 4f by 0.22 eV.", "substrate": {"about": "Its own lines are of a hole on one atom near the clean slab's middle, which is only 5 Å under its outermost atoms, moved by their initial-state shifts to the mean of that element's atoms there.", "doubt": "This polar slab has a field of its own, which tilted the inner levels by about 0.14 eV a bilayer in a PBEsol test of one ending. That lowers the top's lines against the substrate's own by roughly 0.2 eV, which isn't taken out, and can be most of a shift.", "binding_energy_eV": {"Zn 2p3/2": {"r²SCAN": 1024.07, "HSE06": 1024.06, "PBEsol": 1024.09}, "O 1s": {"r²SCAN": 533.28, "HSE06": 533.11, "PBEsol": 533.52}}, "standard_deviation_of_those_atoms'_levels_in_r²SCAN_eV": {"Zn": 0.13, "O": 0.07}, "electronic_permittivity_in_the_slab's_middle_in_r²SCAN": 4.6, "change_of_the_vacuum_level_from_the_clean_face's_in_r²SCAN_eV": -0.13}, "lines": [{"line": "N 1s", "atom": "N1", "which_is": "N in HNMe2, bonded to H and 2 C, and to Zn of the surface", "atoms_like_it_with_itself": 1, "bond_lengths_ang": {"H": [1.04], "C": [1.46, 1.46], "surface Zn": [2.11]}, "hydrogen_bonds": ["donated to O, 1.74 Å from the H"], "height_over_the_clean_face's_outermost_heavy_atom_ang": 0.8, "binding_energy_eV": {"r²SCAN": 403.34, "HSE06": 403.42, "PBEsol": 403.37}, "shifts": [{"from": "free HNMe2's N bonded to H and 2 C", "eV": {"r²SCAN": -1.52, "HSE06": -1.46, "PBEsol": -1.59}, "initial-state_part_in_r²SCAN_eV": 0.39, "final-state_part_in_r²SCAN_eV": -1.91}], "in_r²SCAN": {"bader_charge_without_and_with_the_hole_e": [-1.24, -1.23], "species'_gain_of_bader_electrons_with_the_hole": 0.23, "correction_for_the_hole's_images_already_included_eV": 3.11}}, {"line": "C 1s", "atom": "C2", "which_is": "C in HNMe2, bonded to 3 H and N", "atoms_like_it_with_itself": 2, "bond_lengths_ang": {"H": [1.09, 1.09, 1.1], "N": [1.46]}, "height_over_the_clean_face's_outermost_heavy_atom_ang": 1.4, "binding_energy_eV": {"r²SCAN": 289.77, "HSE06": 289.86, "PBEsol": 289.63}, "shifts": [{"from": "free HNMe2's C bonded to 3 H and N", "eV": {"r²SCAN": -1.63, "HSE06": -1.56, "PBEsol": -1.78}, "initial-state_part_in_r²SCAN_eV": 0.0, "final-state_part_in_r²SCAN_eV": -1.63}], "in_r²SCAN": {"bader_charge_without_and_with_the_hole_e": [0.3, -0.79], "species'_gain_of_bader_electrons_with_the_hole": 0.17, "correction_for_the_hole's_images_already_included_eV": 3.19}}, {"line": "Zn 2p3/2", "atom": "Zn3", "which_is": "surface Zn bonded to 3 O, and to N of the species", "atoms_like_it_with_itself": 1, "bond_lengths_ang": {"O": [1.94, 1.95, 1.95], "species N": [2.11]}, "height_over_the_clean_face's_outermost_heavy_atom_ang": -1.3, "binding_energy_eV": {"r²SCAN": 1024.28, "HSE06": 1024.33, "PBEsol": 1024.25}, "shifts": [{"from": "the substrate's own line", "eV": {"r²SCAN": 0.21, "HSE06": 0.27, "PBEsol": 0.16}, "initial-state_part_in_r²SCAN_eV": 0.18, "final-state_part_in_r²SCAN_eV": 0.03}], "in_r²SCAN": {"bader_charge_without_and_with_the_hole_e": [1.25, 1.84], "correction_for_the_hole's_images_already_included_eV": 2.85}}, {"line": "O 1s", "atom": "O4", "which_is": "surface O bonded to H and 2 Zn", "atoms_like_it_with_itself": 1, "bond_lengths_ang": {"H": [0.96], "Zn": [2.14, 2.14]}, "hydrogen_bonds": ["accepted from N, 1.74 Å from the H"], "height_over_the_clean_face's_outermost_heavy_atom_ang": 0.4, "binding_energy_eV": {"r²SCAN": 534.58, "HSE06": 534.53, "PBEsol": 534.63}, "shifts": [{"from": "the substrate's own line", "eV": {"r²SCAN": 1.3, "HSE06": 1.42, "PBEsol": 1.11}, "initial-state_part_in_r²SCAN_eV": 0.26, "final-state_part_in_r²SCAN_eV": 1.04}], "in_r²SCAN": {"bader_charge_without_and_with_the_hole_e": [-1.27, -0.79], "correction_for_the_hole's_images_already_included_eV": 3.0}}], "agreement_of_the_functionals": {"shifts_whose_sign_they_agree_on": 4, "shifts_whose_sign_they_disagree_on": 0, "their_mean_span": "0.19 eV, or 17% of the shifts' mean size"}, "clean_face's_top_atoms'_binding_energies_in_r²SCAN_eV": ["O bonded to H and 3 Zn, 0.0 Å deep: 534.63", "Zn bonded to 5 O, 1.1 Å deep: 1024.53", "Zn bonded to 4 O, 1.4 Å deep: 1024.38", "O bonded to 4 Zn, 1.7 Å deep: 533.29", "O bonded to 4 Zn, 2.1 Å deep: 533.06"], "structure": {"about": "In Å, with z along the outward normal. The atoms with lines are numbered, and the rest of the species and the slab's nearest atoms follow.", "cell_ang": [[11.174, 0.0, 0.0], [-5.587, 9.677, 0.0], [0.0, 0.0, 24.0]], "atoms": ["N1 0.00 0.00 0.00", "C2 -0.58 1.21 0.59", "Zn3 0.10 0.01 -2.10", "O4 2.68 0.01 -0.41", "C -0.60 -1.20 0.58", "H -0.13 -2.09 0.17", "H -0.49 -1.22 1.68", "H -1.67 -1.22 0.35", "H 1.03 -0.01 0.14", "H -0.08 2.09 0.18", "H -0.47 1.22 1.68", "H -1.64 1.26 0.36", "H 3.39 0.01 0.23", "O -1.77 0.01 -2.61", "O 1.14 -1.52 -2.73", "O 1.14 1.53 -2.73", "Zn 2.93 -1.54 -1.86", "Zn 2.94 1.55 -1.86", "H 1.79 3.38 0.21", "H 1.79 -3.34 0.21", "O 1.89 3.28 -0.74", "O 1.89 -3.26 -0.74", "Zn -2.77 -1.63 -1.95", "Zn -2.77 1.65 -1.95", "O 4.03 0.00 -2.65", "Zn 0.34 -3.20 -2.15", "Zn 0.34 3.22 -2.15", "H -4.00 0.02 0.17", "O -3.78 0.01 -0.77", "H -3.86 -3.18 0.17", "H -3.86 3.21 0.17", "Zn -1.67 0.00 -4.58", "O -3.73 -3.21 -0.78", "O -3.73 3.23 -0.78", "Zn 1.14 -1.58 -4.69", "Zn 1.14 1.60 -4.69"]}, "run_times": ["the ground state of a slab in VASP, in PBEsol and then r²SCAN and then HSE06, with its answer to a field (124 atoms): 1,838 s on 16 vCPUs (AMD EPYC).", "a core hole of a slab in VASP, in PBEsol and then r²SCAN and then HSE06, 4 runs (124 atoms): 1,268 to 1,590 s each on 16 vCPUs (AMD EPYC)."]}